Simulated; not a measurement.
{"formula": "CrS6F2", "space_group": "C2/m", "property": "magnetic ordering temperature, exchange couplings and magnons", "method": {"name": "r²SCAN+rVV10 fit to collinear orders' energies, with a classical Monte Carlo", "program": "The DFT code and UppASD 6.0.2", "known_error": "On insulators in our tests, it came within a quarter of the measured ordering temperature for 8 of 17, and was mostly too high."}, "notes": ["The couplings are from the energies of collinear orders, with the relaxed crystal held. 12 runs were made, in cells of up to 36 atoms. The k-meshes have 36 to 75 points.", "The Curie–Weiss temperature is much rougher than an ordering temperature, and can have the wrong sign where couplings compete.", "A coupling's neighbours are the number of such pairs that an atom of its first site has, on average.", "With the same couplings, quantum spins S would have mean-field and Curie–Weiss temperatures (S + 1)/S times as large as these classical ones.", "For Cr, Mn, Fe and Ni, r²SCAN's couplings are about 1.2 to 2.2 times too strong (judging by Alaei et al., arXiv:2504.15764). Classical spins order too low, which partly hides that in the temperature.", "The remaining notes are on the crystal's structure and ground state.", "Without a U, the gap in r²SCAN+rVV10 of a compound with moments on an open d shell can be several times too narrow.", "r²SCAN+rVV10 can choose the wrong magnetic order, or give one to a crystal that really has none."], "caution": "Some of these results are doubtful; see the notes after them.", "values": {"neel_temperature_K": null, "mean_field_temperature_K": 30, "curie_weiss_temperature_K": -30, "model_keeps_the_order": true, "magnon_bandwidth_meV": 3.9, "fastest_magnon_speed_km_per_s": 2.1, "mean_spins_with_what_they_induce_μB": {"Cr": 4.0}, "chief_couplings": [{"pair": "Cr–Cr", "distance_Å": 3.44, "neighbours": 2, "spins": "opposed", "J_meV": -3.93}]}, "structure": {"cell": {"a": 9.183, "b": 10.55, "c": 3.444, "beta": 87.29}, "sites": [["Cr", "2a", 0, 0, 0], ["S", "4i", 0.2965, 0, 0.8929], ["S", "8j", 0.1022, 0.3439, 0.8658], ["F", "4h", 0, 0.1114, 0.5]], "relaxed_in": "r²SCAN+rVV10", "starting_structure": "a calculated one from the Alexandria database"}, "ground_state": {"method": "r²SCAN+rVV10", "program": "dft", "energy_above_hull_meV_per_atom": 314, "magnetic_order": "antiferromagnetic"}, "notes_on_the_results": {"notes": ["They are fitted to E = −Σ J e·e over pairs of unit vectors, so a positive J favours parallel spins. There are 3 couplings, out to 7.0 Å, which take in those of longer bonds. Of the couplings, 2 are too small to tell from none, and taken as none. The fit misses the energies by 0.39 meV per spin, where those energies span 8.3 meV per spin. So large a misfit could hide weak couplings that matter, so the results are rough.", "All of one atom's couplings add up to: Cr +7.85 meV. In such a sum each counts as positive where it favours this order. In the model, parallel spins lie 7.9 meV per spin above this order, with the structure held.", "In the model this order is stable against every small turn, so no spiral, canting or other order lies lower.", "In a classical Monte Carlo (UppASD) it orders at 1.0 K, against 30 K in mean field. Its couplings of over a twentieth of the strongest join the spins only into chains. The Monte Carlo's figure then rests on what little holds the order together, and on the shape of the sample that was simulated, so it isn't given as a value. Whether and where the real crystal orders would also depend on quantum fluctuations and on the anisotropy, which is left out.", "The magnons are from linear spin-wave theory without anisotropy. The long waves' speed in the slowest direction couldn't be settled."]}, "run_times": {"this_property": ["r²SCAN+rVV10 single point, 12 runs (spin-polarised): from 8 s (18 atoms, 75 k-points) to 20 s (36 atoms, 36 k-points) on 16 vCPUs (AMD EPYC), summing to 2.5 min.", "UppASD, classical Heisenberg Monte Carlo temperature scan with the model's ground state and spin waves (2 spins and 2 couplings per cell, supercells of some thousands of spins): 17 s on 16 vCPUs (AMD EPYC).", "Together these used 44 vCPU-minutes."]}}